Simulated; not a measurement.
{"step": "SiCl2I* → SiClI* + Cl*", "face": "tetragonal MoSi₂(112)", "about": "Part of a network of reactions for the thermal atomic layer deposition of MoSi2 on itself. The slab was cut from the crystal at rev-vdW-DF2's lattice (a = 3.215, c = 7.867 Å), and is 8.3 Å thick, with its lowest 57% of atoms held and Si outermost. In rev-vdW-DF2 it had the lowest surface energy of 19 endings of 9 low-index faces that aren't polar, each in its smallest cell, at chemical potentials midway between those of the film's equilibria with its two neighbouring solids. In rev-vdW-DF2's tests of this slab with Cl, CO and an adatom, a finer k-mesh than the energies' moved an energy of adsorption by up to 0.02 eV (1.8%), a wider cell (where the site was the same) by 0.03 eV (2.3%), and more held layers by 0.09 eV (7.4%), where the percentages are of those energies' mean size. Its outer atoms shift off their symmetric places, in patterns that lie within 0.02 eV a cell of one another. The film is taken to be this form of the crystal, though it may grow in another, or be amorphous.", "method": "Plane-wave PAW DFT in our DFT code. rev-vdW-DF2 made the structures and vibrations, from starts that learned potentials proposed, and r²SCAN+rVV10, optB88-vdW and RPBE are single points on those structures. optB88-vdW is close kin to rev-vdW-DF2, so their agreement shows little, and RPBE has no dispersion, so it binds large fragments too weakly. A star marks what is adsorbed. Each fragment is alone in its cell on a clean face, where a film that grows is crowded and rough. Energies are electronic, with no zero-point energy unless they say so. The slab is Mo24Si60, with its lowest 48 atoms held, in a cell of 1.24 nm² by 25 Å, with a dipole correction. Its k-mesh is 2×2 shifted for structures and 3×3 for energies, which are extrapolated from a Gaussian smearing of 0.2 eV. Each energy had a search for lower electronic states. rev-vdW-DF2's also tested for a magnet, and the other methods have spin only where it found one. Wavenumbers are with the slab held still, so by the reduced mass the stretch of a bond to one of its atoms is too low, by up to about half where that atom is much the lighter. Reactants and products are each at their lowest found, and apart, from runs that aren't among those timed here. Atoms count as bonded within 1.22 times the sum of their covalent radii plus 0.1 Å, and hollows of different stacking aren't told apart.", "search": "The learned potential PET-MAD began 18 scans and 40 guesses with the bonds half made, and refined the lowest, which it also tried at 24 other places. Another learned potential climbed from 32 copies of the lowest tops. DFT tried 3 of the lowest paths, and a lower one may exist. Moves between sites and conformers are taken to be faster than the step. One calculator jumped between all these structures, which is the likely cause of any warning on its trajectory's energy.", "known_errors": ["Against 15 barriers of small molecules on Ru, Rh, Ir and NiAl, derived from measurements (three are those of functionals that match molecular beams, one of them RPBE), the mean absolute error was 0.41 eV (46% of the mean size) in rev-vdW-DF2, 0.50 (55%) in r²SCAN+rVV10, 0.35 (39%) in optB88-vdW and 0.16 (18%) in RPBE. On average rev-vdW-DF2 put the 7 from the gas 0.56 eV (77%) too low, the 5 splittings on the surface 0.29 eV (31%) too low and the 3 recombinations 0.28 eV (22%) too high. In rev-vdW-DF2, 29 differences between them of over 0.2 eV (0.87 on average) were 58% off, and 86% had the right sign. So rev-vdW-DF2 missed our pass mark (0.2 eV and 25%, with differences under 50% off and 85% right in sign). RPBE met it. Trends between faces are barely tested. No measured case had a halogen, a precursor or a large ligand, or was on Mo or a silicide.", "A random 162 steps were searched again on PET-MAD alone, about three times as hard and from another seed. In rev-vdW-DF2 its top was over 0.1 eV lower (about 14% of a typical barrier) in 24, and that much higher in 11. Only 10 of the lower ones were converged saddles that lead to the products, and those were at most 0.5 eV lower.", "As a test of the program alone, VASP made r²SCAN+rVV10 single points on the same structures for 1099 steps of smaller fragments without spin. Its barriers differed from our DFT code's by a mean 0.004 eV (0.6% of their mean size), and by at most 0.03."], "outcome": "The top is a saddle that was converged on DFT's forces, with a negative curvature along its mode. DFT relaxations from its two sides gave the structures before and after it. Those could stop at 0.05 eV/Å, so either may be a shelf and no true minimum.", "top_above_the_reactants_eV": {"rev-vdW-DF2": 0.1, "r²SCAN+rVV10": 0.19, "optB88-vdW": 0.24, "RPBE": 0.43, "range": "0.33 eV, 137% of their mean size (0.14 eV without RPBE)"}, "reaction_energy_eV": {"rev-vdW-DF2": -0.39, "r²SCAN+rVV10": -0.42, "optB88-vdW": -0.32, "RPBE": -0.22, "range": "0.20 eV, 59% of their mean size (0.10 eV without RPBE)", "signs": "agree"}, "rates": {"about": "By transition-state theory, at kT/h over the highest in free energy of the top and the two sides, with no tunnelling, diffusion or count of equivalent paths. Where two fragments meet, a constant is per site, and is to be multiplied by both coverages. The adsorbate's atoms vibrate harmonically on a rigid slab, with imaginary modes and those under 50 cm⁻¹ raised to that, which understates the entropy of what is loosely bound.", "°C": [200, 300, 400], "forward": {"rev-vdW-DF2_zero_point_change_to_the_top_eV": -0.02, "rev-vdW-DF2_prefactor_over_the_top_at_300_°C_per_s": "1.9e+12", "log10_rate_constant_per_s": {"rev-vdW-DF2": [11.4, 11.6, 11.7], "r²SCAN+rVV10": [10.5, 10.8, 11.1], "optB88-vdW": [10.0, 10.4, 10.7], "RPBE": [7.9, 8.7, 9.3], "range": [3.5, 2.9, 2.4], "range_without_RPBE": [1.4, 1.2, 1.0]}}, "backward": {"rev-vdW-DF2_zero_point_change_to_the_top_eV": -0.01, "rev-vdW-DF2_prefactor_over_the_top_at_300_°C_per_s": "2.0e+12", "log10_rate_constant_per_s": {"rev-vdW-DF2": [7.2, 8.1, 8.7], "r²SCAN+rVV10": [5.9, 7.1, 7.9], "optB88-vdW": [6.5, 7.5, 8.2], "RPBE": [5.5, 6.7, 7.5], "range": [1.7, 1.4, 1.2], "range_without_RPBE": [1.3, 1.0, 0.8]}}}, "in_rev-vdW-DF2": {"apart": {"SiCl2I*": "Si to 1 Si", "Cl*": "Cl to 1 Si", "SiClI*": "Si to 1 Mo and 1 Si"}, "along_the_path": {"before": {"eV_against_the_top_on_the_structures_mesh": -0.01, "parting_Cl1–Si2_Å": 2.31, "bonded": "Cl to 1 Si; Si to 1 Mo and 2 Si; I to 1 Si"}, "top": {"eV_against_the_top_on_the_structures_mesh": 0.0, "parting_Cl1–Si2_Å": 2.56, "bonded": "Cl to 1 Si; Si to 1 Mo and 2 Si; I to 1 Si"}, "after": {"eV_against_the_top_on_the_structures_mesh": -0.17, "parting_Cl1–Si2_Å": 3.41, "bonded": "Cl to 1 Si; Si to 1 Mo and 2 Si; I to 1 Si"}}, "at_the_top": {"bonds_to_the_slab_Å": {"Cl1–Si(s)": [2.25], "Si2–Mo(s)": [2.43], "Si2–Si(s)": [2.75, 2.81], "I4–Si(s)": [2.91]}, "own_bonds_Å": {"Cl1–Si2": 2.56, "Si2–Cl3": 2.09, "Si2–I4": 2.6}, "bader_charge_e": -0.62, "bader_charges_e": {"Cl1": -0.68, "Si2": 1.12, "Cl3": -0.73, "I4": -0.33}, "work_function_eV": {"clean": 4.58, "with_it": 4.56}, "d_band_centre_of_the_bonded_atoms_when_clean_eV": -0.28, "largest_move_of_a_slab_atom_Å": 0.38, "wavenumbers_cm-1": "9 37 44 64 83 117 126 148 192 263 317 497", "structure_Å": "Cl1 0.00 0.00 2.25; Si2 0.62 2.29 1.31; Cl3 -0.93 3.13 2.42; I4 2.62 2.95 2.84; Si(s) -0.29 -0.03 0.02; Mo(s) 1.02 1.88 -1.05; Si(s) 0.21 4.32 -0.50; Si(s) 3.18 3.22 -0.01"}}, "doubts": ["Some of these results are doubtful; see the notes after them."], "notes_on_the_results": {"doubts": ["On a rigid slab the saddle has no imaginary mode, so its lowest one is left out of the rates."]}, "run_times": ["a search for a fragment's poses with the learned potential PET-MAD (88 atoms): 388 s on 16 vCPUs (AMD EPYC).", "a search for a step's saddles with the learned potential PET-MAD (88 atoms): 1,102 s on 16 vCPUs (AMD EPYC).", "rev-vdW-DF2 search for a saddle and its ends in our DFT code, with the learned potential PET-MAD choosing the steps (88 atoms): 800 s on 16 vCPUs (AMD EPYC).", "rev-vdW-DF2 relaxation of a slab in our DFT code (84 atoms): 23 s on 16 vCPUs (AMD EPYC).", "rev-vdW-DF2 single point on a slab in our DFT code, with a search for lower electronic states, 3 runs (84 to 88 atoms): 16 to 299 s each on 16 vCPUs (AMD EPYC).", "r²SCAN+rVV10 single point on a slab in our DFT code, with a search for lower electronic states, 2 runs (84 to 88 atoms): 92 to 170 s each on 16 vCPUs (AMD EPYC).", "optB88-vdW single point on a slab in our DFT code, with a search for lower electronic states, 2 runs (84 to 88 atoms): 29 to 46 s each on 16 vCPUs (AMD EPYC).", "RPBE single point on a slab in our DFT code, with a search for lower electronic states, 2 runs (84 to 88 atoms): 41 to 43 s each on 16 vCPUs (AMD EPYC).", "searches for saddles and their ends with a learned potential, and not DFT (88 atoms): 18 s on one shared H100.", "rev-vdW-DF2 force constants of an adsorbate by finite differences in our DFT code (88 atoms): 334 s on 16 vCPUs (AMD EPYC)."]}